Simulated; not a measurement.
{"formula": "InAl3Sb4", "space_group": "P-43m", "property": "surface energy and band edges", "of": {"face": "(2 1 0)", "terminations": ["half a plane of Al, with Sb at 0.77 Å beneath it as cut", "Sb, with half a plane of Al at 0.68 Å and Sb at 1.35 Å beneath it as cut"]}, "method": {"name": "r²SCAN+rVV10 on a slab", "program": "dft"}, "notes": ["The cut isn't flat, but goes round some atoms.", "The cut breaks 5.7 Al–Sb (2.68 Å) and 3.4 In–Sb (2.79 Å) bonds per nm², for the two new faces together.", "The slab's two sides differ, so its energy and stress are their means, and any pair of numbers is in the order of the terminations.", "The slab is bare and stoichiometric. A learned potential (PET-OMat) chose its cut.", "The values leave out spin–orbit coupling.", "The remaining notes are on the crystal's structure and ground state.", "Without spin–orbit coupling, a narrow gap in r²SCAN+rVV10 of a compound of Sb, Te, Hg or Tl can be too wide as well as too narrow.", "With spin–orbit coupling a gap in r²SCAN+rVV10 is usually too narrow, so it needn't be nearer the real one than the gap without."], "caution": "Some of these results are doubtful; see the notes after them.", "values": {"mean_surface_energy_J_per_m2": null, "ionisation_energy_eV": null, "electron_affinity_eV": null}, "structure": {"cell": {"a": 6.245}, "sites": [["In", "1a", 0, 0, 0], ["Al", "3c", 0, 0.5, 0.5], ["Sb", "4e", 0.2582, 0.2582, 0.2582]], "relaxed_in": "r²SCAN+rVV10", "starting_structure": "an ordered model of a disordered alloy, made by putting other elements into a structure from the Materials Project or the Crystallography Open Database and relaxing it with the learned potential PET-OMat", "slab": {"atoms": 48, "thickness_A": 16.8, "surface_cell": {"a": 6.24, "b": 13.96, "gamma": 90.0}}}, "ground_state": {"method": "r²SCAN+rVV10", "program": "dft", "energy_above_hull_meV_per_atom": 6, "magnetic_order": "none"}, "notes_on_the_results": {"notes": ["As cut, the slab has an electric field inside, from a polar cut or from charge that passes between its sides, and it wasn't relaxed. Another termination of this face needn't have one. Such a field tilts a slab's levels, and makes its energy depend on its thickness. So its figures are unreliable, and none is given as a value."], "on_the_method": {"known_error": "None applies, since it gives no value."}}, "run_times": {"this_property": ["The learned potential PET-OMat, first guess at the structure, which DFT may not use (8 atoms): 9 s on 4 vCPUs (AMD EPYC).", "The learned potential PET-OMat, screening and relaxations of candidate slabs, 4 runs (at most 128 atoms): from 56 s (1 face) to 3.4 min (9 faces) on 16 vCPUs (Intel Xeon), summing to 6.6 min.", "r²SCAN+rVV10 single point, 24 runs: from 14 s (24 atoms, 25 k-points, cell with vacuum) to 4.1 min (80 atoms, 28 k-points, cell with vacuum) on 16 vCPUs (AMD EPYC), summing to 22 min.", "r²SCAN+rVV10 single point, 16 runs: from 6 s (8 atoms, 4×4×4 k-mesh) to 74 s (8 atoms, 882 k-points) on 4 vCPUs (AMD EPYC), summing to 5.9 min.", "r²SCAN+rVV10 relaxation in a fixed cell, 8 runs (cell with vacuum): from 16 s (16 atoms, 9 k-points, 8 steps) to 70 s (48 atoms, 8 k-points, 7 steps) on 16 vCPUs (AMD EPYC), summing to 5.4 min.", "r²SCAN+rVV10 single point with band energies, 4 runs (cell with vacuum): from 26 s (24 atoms, 25 k-points, bands at 13 k-points) to 2.0 min (48 atoms, 15 k-points, bands at 17 k-points) on 16 vCPUs (AMD EPYC), summing to 4.9 min.", "r²SCAN+rVV10 single point with band energies, 2 runs (8 atoms, bands at 1 k-point): 7 s (54 k-points) and 7 s (32 k-points) on 4 vCPUs (AMD EPYC).", "HSE06 single point (8 atoms, 54 k-points): 11 s on 16 vCPUs (AMD EPYC).", "HSE06 single point, 4 runs (cell with vacuum): from 2.5 min (16 atoms, 9 k-points) to 19 min (32 atoms, 6 k-points) on 16 vCPUs (AMD EPYC), summing to 39 min.", "Together these used 21 vCPU-hours.", "These runs were for 8 cuts of its faces together."]}}